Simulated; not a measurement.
{"formula": "Sc4In2O9", "space_group": "P-3c1", "property": "point defect", "of": {"defect": "Mg on In's site"}, "method": {"name": "HSE06 supercell at one k-point, with the atoms held where r²SCAN left them after a search in PBEsol, and corrected for its size", "program": "VASP 6.6.1, with our DFT code for the band gap and the permittivities, and pydefect 0.10.1 for the correction", "known_error": "Only two deep acceptors' levels were checked, which were 0.06 and 0.13 eV deeper than measured; it binds localised holes less deeply than our study in r²SCAN, by up to 2 eV in the widest gaps."}, "notes": ["Charges from +1 to −1 were calculated, in a supercell of 120 atoms whose images lie 10.8 Å apart. There, at one mean-value k-point, away from Γ, VASP relaxed nine defect structures with PBEsol, and then, with r²SCAN, the best at each charge that the defect held. A relaxation stops, often at its first step in the second functional, once it is predicted to gain under 4 meV more in the first or 8 meV in the second, and that gain is counted. One that runs out of steps may have up to 50 meV left. The size correction (after Kumagai and Oba) uses a static permittivity of 15.8 to 17.3 by axis.", "Only the nearest neighbours are listed, so longer bonds may be left out.", "The remaining notes are on the crystal's structure and ground state.", "The gap in r²SCAN is typically 20 to 30% too narrow, by our tests."], "caution": "Some of these results are doubtful; see the notes after them.", "values": {"host_band_gap_eV": 5.43, "stable_charges": [0, -1], "further_charges_may_be_stable": true, "transition_levels": [{"charges": "0/-1", "above_valence_band_eV": 0.62, "below_conduction_band_eV": 4.8}]}, "structure": {"cell": {"a": 5.382, "c": 14.412}, "sites": [["Sc", "4d", "1/3", "2/3", 0.022], ["Sc", "4d", "1/3", "2/3", 0.3116], ["In", "4c", 0, 0, 0.1426], ["O", "6f", 0.3069, 0, 0.25], ["O", "12g", 0.0339, 0.3764, 0.9177]], "relaxed_in": "r²SCAN", "starting_structure": "a calculated one from the Alexandria database"}, "ground_state": {"method": "r²SCAN", "program": "our DFT code", "energy_above_hull_meV_per_atom": 45, "magnetic_order": "none"}, "notes_on_the_results": {"notes": ["VASP then ran HSE06 on two of the defect's structures and on the perfect cell, with the atoms held. Those are the states that were stable in r²SCAN or might become so, and the hybrid hasn't tested any other charge. The valence-band top is the perfect cell's highest level, moved by r²SCAN's step from its k-point to the true top, and the gap of 5.4 eV is HSE06's by our DFT code.", "As the Fermi level rises through the gap, the defect's charge goes from 0 to −1. (0/−1) lies 0.62 eV above the valence-band top and 4.80 eV below the conduction-band bottom. No positive state was found to be stable in the gap (but no starting structure put a second hole into the first one's distortion).", "Counting from the valence-band top, the study from r²SCAN's energies, in the same gap, has (0/−1) at 0.96 eV. That study's energy at a charge of 0 isn't plain r²SCAN's, whose self-interaction tends to spread a carrier. The trapped hole's energy is taken from its orbital, as calculated in the same structure without that carrier.", "At a charge of −1, it has 6 O at 2.08 to 2.24 Å, where In had 6 O at 2.13 to 2.26 Å. At a charge of 0, with one unpaired electron and 76% of the atoms' spin on one O, it has 6 O at 2.07 to 2.26 Å, where In had 6 O at 2.13 to 2.26 Å.", "With self-interaction taken out, the study in r²SCAN traps a hole 0.96 eV from the valence-band top, at a charge of 0. Methods can differ by half an eV or more on such a carrier, even on one structure.", "HSE06 often makes so wide a gap too narrow, by a few tenths of an eV or, in the widest, by over 2 eV, so levels may lie further from one edge or both than is given, and one just inside the true gap may be missed."]}, "run_times": {"this_property": ["Our DFT code, r²SCAN single point (30 atoms, 36 k-points): 14 s on 4 vCPUs (Intel Xeon).", "Our DFT code, HSE06 single point (30 atoms, 36 k-points): 87 s on 16 vCPUs (AMD EPYC).", "Our DFT code, r²SCAN single point with band energies (30 atoms, 72 k-points, bands at 4 k-points): 19 s on 4 vCPUs (AMD EPYC).", "Our DFT code, r²SCAN DFPT Γ-point phonons, permittivity and Born charges with their ground state (30 atoms, 36 k-points, further k-points of its own for the field's response): 64 s on 16 vCPUs (AMD EPYC).", "pydefect, finite-size charge corrections, 16 runs: 2 to 4 s each on 4 vCPUs, summing to 43 s.", "Its runs, timed or not, include those on the perfect crystal, and the semilocal search for the defect's structures."]}}